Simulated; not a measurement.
{"formula": "YAu4ZnAl2", "space_group": "R-3m", "property": "plasma frequency and Fermi velocity", "method": {"name": "r²SCAN", "program": "The DFT code and BoltzTraP2 26.3.1", "known_error": "In our tests on 28 metals, its plasma frequencies missed the measured ones by 13% in the median and were mostly too high, most of all in the magnets Fe and FeSn, at 1.7 and 2.6 times the measured."}, "notes": ["BoltzTraP2 interpolated the bands from 1008 irreducible k-points. The sums over the Fermi surface are at 300 K, without spin–orbit coupling. The plasma frequency is Drude's, unscreened. All electrons are taken to have one mean free path λ, which isn't calculated. Correlations that make electrons heavier are left out."], "values": {"plasma_frequency_eV": 5.89, "rms_fermi_velocity_1e5_m_per_s": 8.54, "resistivity_times_mean_free_path_1e-16_ohm_m2": 12.6, "lowest_plasma_frequency_eV": 4.63, "highest_plasma_frequency_eV": 6.42, "resistivity_times_mean_free_path_along_best_axis_1e-16_ohm_m2": 10.9, "resistivity_times_mean_free_path_along_worst_axis_1e-16_ohm_m2": 18.2}, "structure": {"cell": {"a": 4.386, "c": 26.211}, "sites": [["Y", "3a", 0, 0, 0], ["Au", "6c", 0, 0, 0.1315], ["Au", "6c", 0, 0, 0.3967], ["Zn", "3b", 0, 0, 0.5], ["Al", "6c", 0, 0, 0.2424]], "relaxed_in": "r²SCAN", "starting_structure": "a calculated one from the Alexandria database"}, "ground_state": {"method": "r²SCAN", "program": "dft", "energy_above_hull_meV_per_atom": 58, "magnetic_order": "none"}, "notes_on_the_results": {"notes": ["The plasma frequency is 6.42 eV in the ab plane and 4.63 along c, with a root mean square of 5.89. On their own k-mesh, these sums have 0.33 states per eV and atom at the Fermi level.", "The resistivity times λ is 10.9 × 10⁻¹⁶ Ω m² in the ab plane and 18.2 along c, with a harmonic mean of 12.6."]}, "run_times": {"this_property": ["r²SCAN single point with band energies, 2 runs (8 atoms, 392 k-points): 20 s (bands at 66 k-points) and 25 s (bands at 144 k-points) on 4 vCPUs (AMD EPYC).", "r²SCAN single point with band energies, 5 runs (8 atoms, 392 k-points): from 12 s (bands at 320 k-points) to 17 s (bands at 1,008 k-points) on 16 vCPUs (AMD EPYC), summing to 71 s.", "BoltzTraP2, band interpolation and Boltzmann transport, 4 runs (8 atoms, 7 bands): from 11 s (66 irreducible k-points) to 18 s (1,008 irreducible k-points) on 4 vCPUs (AMD EPYC), summing to 61 s.", "Together these used 26 vCPU-minutes."]}}